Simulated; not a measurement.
{"formula": "NaTl2AgF6", "space_group": "R3", "property": "Bader charges", "method": {"name": "r²SCAN, with Bader's analysis of the density", "program": "our DFT code", "known_error": "In our tests on over 100 crystals, our DFT code's and VASP's mean charges of an element differed by 0.01 e in the median, and by about 0.3 e at most, in perchlorates, where our DFT code's match a calculation with all the electrons."}, "notes": ["Sites are numbered by element in the order of the structure's list, and are given only where an element's atoms differ by 0.05 e or more.", "A Bader charge is not an oxidation state: in a salt it's usually smaller, and in an alloy it also counts how the atoms share the space.", "Our own script averages the atoms' charges, and gives any maximum of the density on a bond between two like atoms of a non-metal or metalloid to those atoms.", "The values leave out spin–orbit coupling.", "The remaining notes are on the crystal's structure and ground state.", "r²SCAN puts Cu's and Ag's filled d levels too high, so such a compound's gap is typically 1 to 2 eV too narrow, and can close.", "With spin–orbit coupling a gap in r²SCAN is usually too narrow, so it needn't be nearer the real one than the gap without."], "structure": {"cell": {"a": 6.165, "c": 15.451}, "sites": [["Na", "3a", 0, 0, 0], ["Tl", "3a", 0, 0, 0.2081], ["Tl", "3a", 0, 0, 0.7242], ["Ag", "3a", 0, 0, 0.5152], ["F", "9b", 0.0262, 0.6812, 0.9363], ["F", "9b", 0.0431, 0.2844, 0.1123]], "relaxed_in": "r²SCAN", "starting_structure": "a calculated one from the Alexandria database"}, "values": {"mean_charges_e": {"Na": 0.91, "Tl": 1.4, "Ag": 0.77, "F": -0.75}, "charges_of_unlike_sites_e": {"Tl1": 1.9, "Tl2": 0.9}, "mean_basin_volumes_Å3": {"Na": 8.4, "Tl": 22.4, "Ag": 20.3, "F": 16.0}}, "ground_state": {"method": "r²SCAN", "program": "our DFT code", "energy_above_hull_meV_per_atom": 39, "magnetic_order": "none"}, "notes_on_the_results": {"notes": ["The remaining notes are on the crystal's structure and ground state.", "The crystal's relaxation began in space group P1 with 10 atoms in the primitive cell, and ended within 0.03 Å of the higher symmetry of space group R3."]}, "run_times": {"this_property": ["Our DFT code, r²SCAN single point with Bader charges (10 atoms, 6×6×6 k-mesh): 6 s on 16 vCPUs (AMD EPYC)."]}}